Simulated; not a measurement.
{"formula": "CaPtO3", "space_group": "Cmcm", "property": "a first look at the mean thermal expansion and, from orthorhombic up, each axis's", "method": {"name": "quasi-harmonic phonons in a learned potential, starting from the crystal as relaxed in r²SCAN", "program": "the learned potential PET-OMAD", "settings": {"potential": "PET-OMAD"}, "run_in": "PET-OMAD", "by_quantity": ["bulk modulus: PET-OMAD, Reuss's bound at 300 K, on a structure that the potential relaxed and DFT didn't", "Grüneisen parameter: PET-OMAD, quasi-harmonic to first order, on a structure that the potential relaxed and DFT didn't, at 300 K", "heat capacity: PET-OMAD, quasi-harmonic to first order, at constant pressure, on a structure that the potential relaxed and DFT didn't, at 300 K", "linear thermal expansion: PET-OMAD, quasi-harmonic to first order, on a structure that the potential relaxed and DFT didn't, at 300 K; a mean over directions", "mean linear thermal expansion: PET-OMAD, quasi-harmonic to first order, on a structure that the potential relaxed and DFT didn't; a mean over directions"], "in_general": "The potential, not DFT, relaxes the crystal, whose phonons are calculated with it pulled and pushed. Grüneisen's relation gives the expansion, at the volume of 0 K. A potential's phonons can change erratically with strain. Which axis expands most is often wrong. The potential gives the forces and stresses. Our own scripts relax the crystal and take its compliance and force constants by finite differences, phonopy interpolates those, and the scripts sum over the modes.", "caveats": ["In our test PET-OMAD ranked the axes rightly for only 11 of 22 crystals. It leaves out electrons, spins, defects, melting and other changes of phase, and any anharmonicity beyond the modes' shift with strain.", "This first-order formula was chosen here over the full quasi-harmonic one because it matched measured expansions better, and this crystal may have been among those compared."]}, "caution": "Some of these results are doubtful; see the notes after them.", "values": {"mean_linear_thermal_expansion_at_300_K_by_a_learned_potential_in_10⁻⁶/K": 8.1, "mean_linear_thermal_expansion_from_300_to_1000_K_by_a_learned_potential_in_10⁻⁶/K": 9.7, "mean_Grüneisen_parameter_at_300_K_by_a_learned_potential": 1.32, "thermal_pressure_coefficient_at_300_K_by_a_learned_potential_in_MPa/K": 3.69, "Reuss_bulk_modulus_at_300_K_by_a_learned_potential_in_GPa": "149.3 (and 157.0 at 0 K without vibrations)", "heat_capacity_at_constant_pressure_at_300_K_by_a_learned_potential_in_J/(K·mol_of_atoms)": 19.4, "thermal_expansion_along_a_at_300_K_by_a_learned_potential_in_10⁻⁶/K": 6.9, "thermal_expansion_along_b_at_300_K_by_a_learned_potential_in_10⁻⁶/K": 8.1, "thermal_expansion_along_c_at_300_K_by_a_learned_potential_in_10⁻⁶/K": 9.2}, "structure": {"cell": {"a": 3.142, "b": 9.892, "c": 7.35}, "sites": [["Ca", "4c", 0, 0.2496, 0.25], ["Pt", "4a", 0, 0, 0], ["O", "4c", 0, 0.9168, 0.25], ["O", "8f", 0, 0.372, 0.5473]], "relaxed_in": "r²SCAN", "starting_structure": "a measured one from the Crystallography Open Database"}, "notes_on_the_results": {"notes": ["Thermal expansion, quasi-harmonic to first order, in the learned potential PET-OMAD, which learned PBEsol. The potential itself relaxed the crystal, to 11.29 Å³ per atom, and every value here is for that structure, which DFT didn't relax. The phonons are on a dense mesh, with the crystal pulled and pushed a little. The axes are those of its cell in Cmcm, with a = 3.14, b = 9.84 and c = 7.31 Å. The values along them are very unsure: the length of our pulls alone can part two equivalent directions by 10 × 10⁻⁶/K, as it did when hcp Zr was treated as orthorhombic. In our test PET-OMAD ranked the axes rightly for only 11 of 22 crystals. It leaves out electrons, spins, defects, melting and other changes of phase, and any anharmonicity beyond the modes' shift with strain.", "At 300 K the mean linear coefficient is 8.1 × 10⁻⁶/K: 6.9 along a, 8.1 along b and 9.2 along c. The mean coefficient is 3.1 at 100 K, 6.3 at 200 K, 9.0 at 400 K, 9.5 at 500 K, 10.0 at 700 K, 10.2 at 1000 K and 10.3 at 1300 K, and averages 9.7 from 300 to 1000 K. The modes and the stiffness are kept as at 0 K, so a real crystal's coefficient usually rises further when hot.", "At 300 K the coefficient is the mean Grüneisen parameter, 1.32, times the heat capacity, 2.80 J/(K cm³), over three times the bulk modulus, 151.9 GPa by Reuss's bound, all at the volume that zero-point motion gives at 0 K. The first two multiply to the thermal pressure coefficient, by which the pressure rises at fixed volume: 3.69 MPa/K.", "The lowest third of the modes, at 157 cm⁻¹ on average and with 48% of their kinetic energy on Pt, have a Grüneisen parameter of 1.42, and add 3.6 × 10⁻⁶/K to the mean coefficient. For the middle third (356 cm⁻¹, 74% on O) those are 1.18 and 2.5, and for the highest (553 cm⁻¹, 95% on O) 1.33 and 2.0.", "If the cell were held, the thermal pressure would grow by 3.61 along a, 3.42 along b and 4.24 along c, in MPa/K. The compliances that turn that into strain, at the volume of 0 K, are S₁₁ = 3.26, S₂₂ = 6.79, S₃₃ = 4.08, S₁₂ = −1.42, S₁₃ = 0.00 and S₂₃ = −2.36 per TPa.", "Zero-point motion changes the static crystal's volume by +0.80%, and warming to 300 K by a further +0.40%. That takes the bulk modulus from the static crystal's 157.0 GPa to 149.3. The heat capacity at 300 K is 19.2 J/(K·mol of atoms) at constant volume, and 19.4 at constant pressure."], "on_the_method": {"caveats": ["The phonons are on a dense mesh, with the crystal pulled and pushed a little. The axes are those of its cell in Cmcm, with a = 3.14, b = 9.84 and c = 7.31 Å. The values along them are very unsure: the length of our pulls alone can part two equivalent directions by 10 × 10⁻⁶/K, as it did when hcp Zr was treated as orthorhombic."]}}, "run_times": {"this_calculation": ["The learned potential PET-OMAD, relaxation (10 atoms): 8 s on 4 vCPUs (Intel Xeon).", "The learned potential PET-OMAD, relaxation, and quasi-harmonic phonons in supercells (10-atom unit cell): 2.9 min on 4 vCPUs (AMD EPYC).", "Together these used 12 vCPU-minutes."]}}